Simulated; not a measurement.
{"formula": "La2TaNbN5", "space_group": "Cmc2_1", "property": "relaxed structure and formation energy", "method": {"name": "r²SCAN", "program": "dft", "known_error": "On compounds other than oxides and halides in our tests, it missed measured formation enthalpies by 0.06 eV per atom and volumes by 1.6% on average. Its competing phases and elements may have used any of our builds. Put on one zero, their energies agreed within 0.13 meV per atom in nine of ten, but about one magnetic run in fifty ended in another state."}, "notes": ["A learned potential took the relaxation's first steps, and DFT finished it. No distortion of lower symmetry was looked for, except any that an order of spins or orbitals brings, so the crystal may be unstable against one.", "The values with spin–orbit coupling rest on a further run, with no atom moved. All the others leave it out.", "The hull is built from a list of measured and predicted phases of these elements, in the same method. Most of those were relaxed by a learned potential and then loosely by DFT, which in a few left the potential's cell as it was.", "In our tests the cohesive energies of 22 transition metals missed by 0.4 eV per atom on average, and a compound carries its elements' errors in proportion.", "The states at the Fermi level are averaged over about 0.1 eV.", "A label such as La1 counts that element's sites, in the structure's order.", "Our list of phases has no other structure of this formula, so none was compared."], "values": {"formation_energy_eV_per_atom": -1.459, "energy_above_hull_meV_per_atom": 78, "cohesive_energy_eV_per_atom": 6.59, "band_gap_eV": 0.0, "states_at_fermi_level_per_eV_per_atom": 0.31, "unenhanced_sommerfeld_coefficient_mJ_per_K2_per_mol_of_atoms": 0.72, "density_g_per_cm3": 8.18, "volume_Å3_per_atom": 14.03, "magnetic_order": "none", "formation_energy_with_spin_orbit_eV_per_atom": -1.458, "band_gap_with_spin_orbit_eV": 0.0, "states_at_fermi_level_with_spin_orbit_per_eV_per_atom": 0.31, "dimensions_of_bonding": 3, "is_polar": true, "nearest_neighbours_Å": {"Nb–N": 1.91, "Ta–N": 1.95, "La–N": 2.39}, "neighbours": {"La1": "8 N at 2.39 to 2.99 Å, 5 La (2 at 3.41, 1 at 3.62 and 2 at 3.92 Å), 2 Ta at 3.43 Å and 4 Nb (2 at 3.55 and 2 at 3.58 Å) [1 more Ta at 3.90 Å]", "La2": "8 N (5 at 2.54 to 2.57 and 3 at 2.88 to 2.93 Å), 3 Ta (1 at 3.19 and 2 at 3.46 Å), 5 La (2 at 3.41, 1 at 3.62 and 2 at 3.92 Å) and 2 Nb at 3.51 Å", "Ta": "6 N (1 at 1.95 and 5 at 2.19 to 2.33 Å), 2 Nb at 3.16 Å, 5 La (1 at 3.19, 2 at 3.43 and 2 at 3.46 Å) and 2 Ta at 3.41 Å [TaN₆ octahedron, uneven bonds, angles 77 to 102°]", "Nb": "5 N at 1.91 to 2.31 Å, 2 Ta at 3.16 Å, 2 Nb at 3.41 Å and 6 La (2 at 3.51, 2 at 3.55 and 2 at 3.58 Å) [NbN₅ trigonal bipyramid]", "N1": "2 Nb at 1.98 Å (119° apart), 1 Ta at 2.33 Å and 2 La at 2.68 and 2.93 Å", "N2": "2 Ta at 2.19 Å and 3 La (1 at 2.39 and 2 at 2.57 Å)", "N3": "1 Nb at 2.17 Å, 2 Ta at 2.23 Å and 3 La (1 at 2.55 and 2 at 2.99 Å)", "N4": "1 Ta at 1.95 Å, 1 Nb at 2.31 Å (Ta–N–Nb 172°) and 4 La (2 at 2.67 and 2 at 2.88 Å)", "N5": "1 Nb at 1.91 Å and 4 La (2 at 2.54 and 2 at 2.56 Å)"}, "lowest_mixture_of_other_formulas": [{"formula": "La3Nb2N6", "space_group": "I4/mmm", "share_of_atoms": 0.466, "formation_energy_eV_per_atom": -1.561, "structure_is_from": "the Materials Project"}, {"formula": "La3Ta2N6", "space_group": "I4/mmm", "share_of_atoms": 0.349, "formation_energy_eV_per_atom": -1.643, "structure_is_from": "the Materials Project"}, {"formula": "Ta3N5", "space_group": "Cmcm", "share_of_atoms": 0.127, "formation_energy_eV_per_atom": -1.274, "structure_is_from": "the Materials Project"}, {"formula": "Nb5N6", "space_group": "P6_3/mcm", "share_of_atoms": 0.058, "formation_energy_eV_per_atom": -1.285, "structure_is_from": "the Materials Project"}], "energy_above_that_mixture_meV_per_atom": 78}, "structure": {"cell": {"a": 3.408, "b": 13.585, "c": 10.909}, "sites": [["La", "4a", 0, 0.1066, 0], ["La", "4a", 0, 0.147, 0.3987], ["Ta", "4a", 0, 0.2244, 0.6744], ["Nb", "4a", 0, 0.4662, 0.2298], ["N", "4a", 0, 0.0549, 0.6414], ["N", "4a", 0, 0.2784, 0.0485], ["N", "4a", 0, 0.316, 0.2969], ["N", "4a", 0, 0.3677, 0.6862], ["N", "4a", 0, 0.4921, 0.8974]], "relaxed_in": "r²SCAN", "before_relaxation": {"source": "a calculated one from the Alexandria database", "space_group": "Cmc2_1", "cell": {"a": 3.422, "b": 13.625, "c": 10.928}, "sites": [["La", "4a", 0, 0.1065, 0], ["La", "4a", 0, 0.1468, 0.3994], ["Ta", "4a", 0, 0.2241, 0.6757], ["Nb", "4a", 0, 0.4677, 0.2286], ["N", "4a", 0, 0.0556, 0.6384], ["N", "4a", 0, 0.2781, 0.0484], ["N", "4a", 0, 0.3149, 0.2983], ["N", "4a", 0, 0.3688, 0.6862], ["N", "4a", 0, 0.492, 0.8993]]}}, "notes_on_the_results": {"notes": ["Through its 8 N, La1 shares faces with 3 La, edges with 3 La, 3 Ta and 4 Nb, and corners with 4 La and 3 Ta. Through its 8 N, La2 shares faces with 3 La and 1 Ta, edges with 3 La, 2 Ta and 2 Nb, and corners with 4 La, 2 Ta and 3 Nb. Through its 6 N, Ta shares a face with 1 La, edges with 5 La, 2 Ta and 2 Nb, and corners with 5 La and 1 Nb. Through its 5 N, Nb shares edges with 6 La and 2 Ta, and corners with 3 La, 1 Ta and 2 Nb (Nb–N–Nb 119°).", "The formation energy is relative to double hcp La, bcc Ta, bcc Nb and N₂ molecules.", "No lower state came from starting with parallel spins."]}, "run_times": {"relaxation_and_ground_state": ["The learned potential PET-MAD, first guess at the structure, which DFT may not use (18 atoms): 15 s on 4 vCPUs (AMD EPYC).", "r²SCAN single point, 2 runs (18 atoms): 31 s (144 k-points, light settings) and 50 s (81 k-points, spin-polarised) on 4 vCPUs (Intel Xeon).", "r²SCAN single point, 3 runs (18 atoms): from 14 s (432 k-points) to 26 s (144 k-points, spin-polarised, light settings) on 16 vCPUs, summing to 56 s.", "r²SCAN relaxation (18 atoms, 180 k-points, 7 steps): 20 s on 16 vCPUs (AMD EPYC).", "r²SCAN single point with band energies (18 atoms, 180 k-points, bands at 160 k-points): 45 s on 16 vCPUs (Intel Xeon).", "r²SCAN single point with density of states (18 atoms, 96 k-points, 768-point k-mesh for the density of states): 48 s on 16 vCPUs (Intel Xeon).", "r²SCAN+SOC single point with density of states (18 atoms, 96 k-points, 768-point k-mesh for the density of states): 68 s on 16 vCPUs (AMD EPYC).", "Together these used 70 vCPU-minutes."]}}